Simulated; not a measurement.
{"formula": "CaNpO4", "space_group": "C2/m", "property": "relaxed structure and formation energy", "method": {"name": "r²SCAN+U (U = 1 eV on Np)", "program": "dft", "known_error": "On 18 oxides and halides of Np and Pu in our tests, each left out of the fit of its elements' energies, it missed measured formation enthalpies by 0.04 eV per atom on average, but, partly against estimated enthalpies, it put some halides 0.05 to 0.27 too low."}, "notes": ["A learned potential took the relaxation's first steps, and DFT finished it. No distortion of lower symmetry was looked for, except any that an order of spins or orbitals brings, so the crystal may be unstable against one.", "The values with spin–orbit coupling rest on a further run, with no atom moved and the spins started along c. All the others leave it out.", "The hull is built from a list of measured and predicted phases of these elements, in the same method. Most of those were relaxed by a learned potential and then loosely by DFT, which in a few left the potential's cell as it was.", "The energies of the metals with a U, and of O₂, F₂ and Cl₂, each have a shift that is fitted to measured formation enthalpies.", "A label such as O1 counts that element's sites, in the structure's order.", "The formation energy is relative to fcc Ca, Np's fitted energy and O₂'s fitted energy.", "The moments on neptunium are the spins alone, without the orbital moment, which opposes the spin and is usually as large or larger. The real moments on neptunium, and their order, may be quite different, or they may vanish.", "Neptunium has no stable isotope, so this crystal is radioactive.", "The formation energy isn't corrected for spin–orbit coupling.", "In our tests on NpO₂ and PuO₂, the gap in r²SCAN+U was 0.9 to 1.4 eV too narrow (against the measured gaps in McCleskey et al., J. Appl. Phys. 113, 013515, 2013).", "With spin–orbit coupling a gap in r²SCAN+U is usually too narrow, so it needn't be nearer the real one than the gap without.", "r²SCAN+U can choose the wrong magnetic order, or give one to a crystal that really has none."], "caution": "Some of these results are doubtful; see the notes after them.", "structure": {"cell": {"a": 6.411, "b": 4.12, "c": 6.229, "beta": 111.52}, "sites": [["Ca", "2a", 0, 0, 0], ["Np", "2d", 0, 0.5, 0.5], ["O", "4i", 0.145, 0, 0.4131], ["O", "4i", 0.3989, 0, 0.165]], "relaxed_in": "r²SCAN+U (U = 1 eV on Np)", "before_relaxation": {"source": "a calculated one, made by putting other elements into a structure from the Materials Project or the Crystallography Open Database and relaxing it with the learned potential PET-OMat", "space_group": "R-3m", "cell": {"a": 3.901, "c": 17.595}, "sites": [["Ca", "3a", 0, 0, 0], ["Np", "3b", 0, 0, 0.5], ["O", "6c", 0, 0, 0.1381], ["O", "6c", 0, 0, 0.3883]]}}, "values": {"formation_energy_eV_per_atom": -3.17, "energy_above_hull_meV_per_atom": 23, "band_gap_eV": 1.16, "gap_is_direct": false, "least_direct_gap_eV": 1.35, "density_g_per_cm3": 7.4, "volume_Å3_per_atom": 12.75, "magnetic_order": "ferromagnetic", "kind_of_order_is_decided_in_this_method": false, "net_moment_μB_per_formula_unit": 1.0, "band_gap_with_spin_orbit_eV": 1.01, "dimensions_of_bonding": 3, "is_polar": false, "nearest_neighbours_Å": {"Np–O": 1.94, "Ca–O": 2.38}, "neighbours": {"Ca": "8 O (2 at 2.38, 2 at 2.39 and 4 at 2.49 Å) [CaO₈ cube]", "Np": "8 O (2 at 1.94, 2 at 2.14 and 4 at 2.40 Å) [distorted NpO₈ cube]", "O1": "3 Np (1 at 2.14 and 2 at 2.40 Å) and 1 Ca at 2.39 Å", "O2": "1 Np at 1.94 Å and 3 Ca (1 at 2.38 and 2 at 2.49 Å)"}, "shortest_distances_of_other_pairs_Å": {"Ca–Np": 3.56, "Ca–Ca": 3.81, "Np–Np": 3.81}, "lowest_mixture_of_other_formulas": [{"formula": "Ca2NpO5", "space_group": "P2_1/c", "share_of_atoms": 0.667, "formation_energy_eV_per_atom": -3.274, "structure_is_by_analogy": true}, {"formula": "NpO3", "space_group": "I4/mcm", "share_of_atoms": 0.333, "formation_energy_eV_per_atom": -2.846, "structure_is_by_analogy": true}], "energy_above_that_mixture_meV_per_atom": -38}, "notes_on_the_results": {"notes": ["The crystal's relaxation began in space group R-3m with 6 atoms in the primitive cell, and didn't keep that symmetry.", "Through its 8 O, Ca shares edges with 6 Ca and 6 Np. Through its 8 O, Np shares edges with 6 Ca and 6 Np.", "The crystal lies 23 meV per atom above another structure of this formula, one from Alexandria in space group P2_1/c. That structure has a formation energy of −3.193 eV per atom and 14.8 Å³ per atom, and is listed with 12 atoms in its primitive cell. On its own mesh of k-points, that structure's gap is 2.3 eV in r²SCAN+U (a full calculation may find another magnetic order, and a gap that differs by about 1 eV).", "The magnetic order is undecided, since an order that lay near or below parallel spins in rougher runs has no final run on this structure.", "Occupations of the f shells' natural orbitals, out of 1 for each spin, with U = 1 eV on Np: Np, majority 0.99, 0.49, 0.37, 0.20, 0.17, 0.12 × 2 and minority 0.39, 0.25, 0.16 × 2, 0.11, 0.09, 0.03. These 5f orbitals are found without spin–orbit coupling, which would mix them, so the real states are combinations of them.", "The electrons with a U may settle in several states, and this is the lowest that a search found in this cell. The orbitals with a U have less symmetry than the starting structure, and the atoms were free to follow. An order of f orbitals can distort a crystal far more here than it really does.", "The band gap is indirect, from a point near k = (0.42, 0, 0.08) to the zone-boundary point k = (1, 0, 0). Both edges of the gap belong to the majority spin. The least direct gap within one spin lies at a point near k = (0.62, 0, 0.06). Here k is in the reciprocal axes of the conventional cell."]}, "run_times": {"relaxation_and_ground_state": ["r²SCAN+U single point, 34 runs: from 6 s (6 atoms, 108 k-points, light settings) to 6.8 min (24 atoms, 64 k-points, spin-polarised, light settings) on 4 vCPUs, summing to 40 min.", "r²SCAN+U single point, 7 runs (spin-polarised, light settings): from 10 s (12 atoms, 120 k-points) to 1.8 min (24 atoms, 64 k-points) on 16 vCPUs, summing to 4.7 min.", "r²SCAN+U search for the lowest filling of the orbitals, 3 runs (spin-polarised, light settings): from 8 s (6 atoms, 32 k-points) to 32 s (12 atoms, 16 k-points) on 4 vCPUs, summing to 50 s.", "r²SCAN+U relaxation, 3 runs (spin-polarised): from 33 s (12 atoms, 72 k-points, 2 steps) to 2.2 min (6 atoms, 240 k-points, 7 steps) on 4 vCPUs, summing to 3.5 min.", "r²SCAN+U relaxation (12 atoms, 72 k-points, spin-polarised, 9 steps): 62 s on one H100 GPU.", "r²SCAN+U relaxation (12 atoms, 270 k-points, spin-polarised, 12 steps): 5.5 min on 16 vCPUs (AMD EPYC).", "r²SCAN+U relaxation, with its SCF unconverged (12 atoms, 72 k-points, spin-polarised): 46 s on 4 vCPUs (Intel Xeon 6975P-C).", "r²SCAN+U single point with band energies, 4 runs (6 atoms, spin-polarised): from 14 s (75 k-points, bands at 20 k-points) to 1.9 min (576 k-points, bands at 234 k-points) on 4 vCPUs (Intel Xeon), summing to 4.0 min.", "r²SCAN+U+SOC single point with band energies (6 atoms, 75 k-points, bands at 20 k-points): 41 s on 4 vCPUs (AMD EPYC).", "r²SCAN+U+SOC single point with band energies (6 atoms, 75 k-points, with a search for the band edges over many further k-points): 35 s on 16 vCPUs (AMD EPYC).", "Together these used 6.2 vCPU-hours and 62 s of an H100."]}}